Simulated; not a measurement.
{"formula": "C14H12BrF3O2", "space_group": "P2_1", "property": "Bader charges", "method": {"name": "r²SCAN+rVV10, with Bader's analysis of the density", "program": "our DFT code", "known_error": "In our tests on over 100 crystals, our DFT code's and VASP's mean charges of an element differed by 0.01 e in the median, and by about 0.3 e at most, in perchlorates, where our DFT code's match a calculation with all the electrons."}, "notes": ["Sites are numbered by element in the order of the structure's list, and are given only where an element's atoms differ by 0.05 e or more.", "A Bader charge is not an oxidation state: in a salt it's usually smaller, and in an alloy it also counts how the atoms share the space.", "Our own script averages the atoms' charges, and gives any maximum of the density on a bond between two like atoms of a non-metal or metalloid to those atoms.", "The remaining notes are on the crystal's structure and ground state.", "In a crystal of molecules, the gap in r²SCAN+rVV10 was typically 35 to 45% narrower than by G₀W₀ in our tests."], "structure": {"cell": {"a": 7.831, "b": 9.422, "c": 9.585, "beta": 110.11}, "sites": [["C", "2a", 0.0102, 0, 0.1579], ["C", "2a", 0.0288, 0.5929, 0.7447], ["C", "2a", 0.0833, 0.372, 0.8752], ["C", "2a", 0.1581, 0.5602, 0.6808], ["C", "2a", 0.2154, 0.3364, 0.8137], ["C", "2a", 0.2312, 0.0396, 0.6296], ["C", "2a", 0.2513, 0.4322, 0.7161], ["C", "2a", 0.3182, 0.1975, 0.8567], ["C", "2a", 0.3701, 0.1343, 0.7321], ["C", "2a", 0.3734, 0.8, 0.0437], ["C", "2a", 0.3768, 0.6294, 0.3812], ["C", "2a", 0.4604, 0.2613, 0.1344], ["C", "2a", 0.4668, 0.6699, 0.2723], ["C", "2a", 0.492, 0.2101, 0.9955], ["H", "2a", 0.0507, 0.2987, 0.9498], ["H", "2a", 0.1134, 0.0236, 0.1098], ["H", "2a", 0.1011, 0.0957, 0.5939], ["H", "2a", 0.2601, 0.0056, 0.532], ["H", "2a", 0.1852, 0.633, 0.6036], ["H", "2a", 0.2296, 0.1216, 0.8846], ["H", "2a", 0.2125, 0.9469, 0.6915], ["H", "2a", 0.3505, 0.407, 0.6642], ["H", "2a", 0.3729, 0.1867, 0.1652], ["H", "2a", 0.3953, 0.3654, 0.118], ["H", "2a", 0.4118, 0.7691, 0.7732], ["H", "2a", 0.4491, 0.6027, 0.9852], ["O", "2a", 0.2834, 0.8952, 0.9713], ["O", "2a", 0.3533, 0.7689, 0.1764], ["Br", "2a", 0.1013, 0.2664, 0.3072], ["F", "2a", 0.2018, 0.5915, 0.3108], ["F", "2a", 0.3722, 0.7401, 0.47], ["F", "2a", 0.4579, 0.5214, 0.4698]], "relaxed_in": "r²SCAN+rVV10", "starting_structure": "a measured one from the Crystallography Open Database"}, "values": {"mean_charges_e": {"C": 0.27, "H": 0.06, "O": -1.19, "Br": -0.08, "F": -0.67}, "charges_of_unlike_sites_e": {"C1": 0.01, "C2": -0.13, "C3": -0.03, "C4": 0.01, "C5": -0.03, "C6": 0.0, "C7": -0.04, "C8": 0.04, "C9": 0.08, "C10": 1.58, "C11": 1.87, "C12": -0.01, "C13": 0.4, "C14": 0.04, "H1": 0.07, "H2": 0.09, "H3": 0.04, "H4": 0.06, "H5": 0.07, "H6": 0.08, "H7": 0.07, "H8": 0.07, "H9": 0.03, "H10": 0.02, "H11": 0.03, "H12": 0.06, "O1": -1.22, "O2": -1.16}, "mean_basin_volumes_Å3": {"C": 9.1, "H": 6.4, "O": 15.9, "Br": 36.6, "F": 15.8}}, "ground_state": {"method": "r²SCAN+rVV10", "program": "our DFT code", "energy_above_hull_meV_per_atom": 236, "magnetic_order": "none"}, "notes_on_the_results": {"notes": ["The basins leave out 4% of the cell, where the density is under 0.001 electrons per bohr³.", "The remaining notes are on the crystal's structure and ground state.", "Its volume ends 7% smaller than in the measured structure from which it began. The calculation leaves out thermal and zero-point expansion."]}, "run_times": {"this_property": ["Our DFT code, r²SCAN+rVV10 single point with Bader charges (64 atoms, 60 k-points): 50 s on 16 vCPUs (AMD EPYC)."]}}